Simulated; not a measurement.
{"formula": "LiV3I8", "space_group": "R-3m", "property": "orbital make-up of the electronic states", "method": {"name": "r²SCAN+U+rVV10 (U = 1 eV on V), with Löwdin's projections of the states", "program": "our DFT code", "known_error": "In our tests on eleven compounds of Cr to Ni, VASP's U, which acts on other orbitals than our DFT code's, gave the d states 1 to 9 points more of the valence edge, in one made the lowest empty state another band's, and moved the d states' centre up by up to 0.4 eV and the anion's p down by up to 0.6 in the five where those were compared, while another choice of orbitals often changes a share by 10 to 60% of itself."}, "notes": ["Our DFT code projects the states on free atoms' orbitals, made orthogonal by Löwdin's method, and our own script averages over energy, so counts and shares are approximate.", "A shell's centre is the mean energy of the middle 80% of its filled states, over all its element's atoms, and its marks are the means around their 10% and 90% points. Its count includes its share of the bonds, so a formally empty shell has one too.", "Energies are from the Fermi level, and states are counted down to −17 eV. A shell may have gaps between its marks, so its centre is a mean and needn't be a level. Weight in a distant band can pull a mark far out, and the centre too.", "The U lowers the filled states of the shell that it acts on and raises the empty ones, so these figures depend on its size.", "Densities of states are of both spins, and are converged to about 5%, except beside narrow peaks and in dips. Those at the Fermi level are averaged over about 0.1 eV, so beside a steep edge they take in its tail.", "The rest of the states lies in shells that aren't named, such as most elements' outer s, or in no orbital, as between the atoms. Most metals' empty p shells aren't projected on, so their neighbours' counts and shares take in part of that weight.", "These states are calculated without spin–orbit coupling, which would split I 5p.", "The remaining notes are on the crystal's structure and ground state.", "r²SCAN+U+rVV10 can choose the wrong magnetic order, or give one to a crystal that really has none."], "caution": "The crystal's structure or ground state is in some doubt; see the notes after the results.", "values": {"filled_shells": {"V 3d": {"electrons_per_atom": 3.7, "centre_eV": -1.24, "lower_mark_eV": -3.2, "upper_mark_eV": -0.3}, "I 5p": {"electrons_per_atom": 5.4, "centre_eV": -2.43, "lower_mark_eV": -3.9, "upper_mark_eV": -1.0}}, "states_at_the_fermi_level_per_eV_per_atom": 0.49, "mean_states_per_eV_per_atom_in_ranges_from_the_fermi_level": {"−1.5 to 0 eV": 0.85, "−0.3 to 0 eV": 0.48, "0 to 0.3 eV": 0.27, "0 to 1.5 eV": 0.054}, "shares_at_the_fermi_level_percent": {"V 3d": 68, "I 5p": 31, "the rest": 1}, "states_at_the_fermi_level_per_eV_per_atom_of_its_element": {"V 3d": 1.33, "I 5p": 0.22}}, "structure": {"cell": {"a": 8.156, "c": 20.089}, "sites": [["Li", "3a", 0, 0, 0], ["V", "9e", 0.5, 0, 0], ["I", "6c", 0, 0, 0.2526], ["I", "18h", 0.162, 0.838, 0.5869]], "relaxed_in": "r²SCAN+U+rVV10 (U = 1 eV on V)", "starting_structure": "a guess, made by putting other elements into another crystal's structure, and relaxing or resizing it with learned potentials"}, "ground_state": {"method": "r²SCAN+U+rVV10", "program": "our DFT code", "energy_above_hull_meV_per_atom": 4, "magnetic_order": "ferromagnetic"}, "notes_on_the_results": {"notes": ["Within 1.5 eV of the Fermi level the density of states, per eV and atom and averaged over about 0.1 eV, is highest (1.56) at −0.65 eV. It stays above half of that from −1.23 to −0.48 eV. Within 1.5 eV of the Fermi level it is lowest (0.000) at +1.15 eV.", "The remaining notes are on the crystal's structure and ground state.", "The electrons with a U may settle in several states, and this is the lowest that a search found in this cell.", "The ground state's Fermi level lies about 0.2 eV below a gap of about 1.9 eV, with 1 hole between them for every 12 atoms.", "The crystal comes out as a metal with its U, which suits insulators: a U favours moments, and an order of charges or orbitals that would open a gap can be missed."]}, "run_times": {"this_property": ["Our DFT code, r²SCAN+U+rVV10 single point with density of states (12 atoms, 6×6×6 k-mesh, 10×10×10 k-mesh for the density of states, spin-polarised): 2.1 min on 16 vCPUs (Intel Xeon)."]}}